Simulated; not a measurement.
{"formula": "BaCaCo2F8", "space_group": "P-1", "property": "refractive index and optical absorption", "method": {"name": "r²SCAN+U by independent particles, moved to HSE06's gap, without excitons, local fields, phonons or spin–orbit coupling", "program": "dft", "known_error": "We have no test on magnets, and in our tests on 54 other crystals with direct gaps over 1.2 eV, it missed the refractive index measured below the gap by 3% on average."}, "notes": ["In a magnet one shift for all transitions is crude, and those within an ion's own shell, which colour many such crystals, are missing.", "The onsets share the error of HSE06's gap. In our tests on 44 magnetic insulators of 3d metals, HSE06 missed the measured gap, mostly an edge of absorption, by 0.7 eV on average, and was usually too wide.", "The remaining notes are on the crystal's structure and ground state.", "In our tests on five chlorides and bromides, the gap in r²SCAN with a U was up to 1.5 eV too narrow. We have tested no fluoride, whose gap may be several eV too narrow.", "r²SCAN+U can choose the wrong magnetic order, or give one to a crystal that really has none."], "caution": "Some of these results are doubtful; see the notes after them.", "values": {"refractive_index_at_long_wavelengths": 1.5, "electronic_permittivity": 2.26, "refractive_index_at_589_nm": 1.51, "refractive_index_at_589_nm_by_polarisation": {"at 38° from b": 1.5, "at 33° from c": 1.52, "at 36° from a": 1.52}, "birefringence_at_long_wavelengths": 0.023, "birefringence_at_589_nm": 0.025, "abbe_number": 74, "onset_of_direct_absorption_at_1_per_μm_eV": 5.47, "onset_above_band_gap_eV": 0.04, "onset_of_direct_absorption_at_10_per_μm_eV": 7.67, "direct_absorption_at_589_nm_per_μm": 0, "efficiency_of_an_ideal_solar_cell_0.5_μm_thick_by_direct_absorption_percent": 0.0}, "structure": {"cell": {"a": 4.018, "b": 5.278, "c": 8.448, "alpha": 84.27, "beta": 89.78, "gamma": 82.49}, "sites": [["Ba", "1a", 0, 0, 0], ["Ca", "1b", 0, 0, 0.5], ["Co", "2i", 0.4321, 0.4559, 0.6911], ["F", "2i", 0.0641, 0.701, 0.3106], ["F", "2i", 0.121, 0.7631, 0.7399], ["F", "2i", 0.4461, 0.2611, 0.4898], ["F", "2i", 0.447, 0.2822, 0.9082]], "relaxed_in": "r²SCAN+U (U = 2.3 eV on Co)", "starting_structure": "a calculated one from the Alexandria database"}, "ground_state": {"method": "r²SCAN+U", "program": "dft", "energy_above_hull_meV_per_atom": 82, "magnetic_order": "antiferromagnetic"}, "notes_on_the_results": {"notes": ["Every transition is moved up by 1.06 eV, which makes the least direct gap 5.45 eV, as in HSE06. The band gap in HSE06 is 5.43 eV, and without phonons nothing is absorbed between the two.", "The transition across r²SCAN+U's least direct gap is weak: its Kane energy 2|p|²/m is 0.03 eV, as a mean over polarisations. That is summed over the 3 transitions within about 0.03 eV of the lowest. The first transition at that point whose mean Kane energy is 1 eV or more lies 2.86 eV higher.", "Some polarisation reaches 1 per μm at 5.45 eV, but from 5.63 to 5.83 eV none does, and only at 6.80 eV do they all. The first polarisation lies at 47° from b and the last at 44° from c, 24° apart. In between, the strongest absorption falls back to 0.00 per μm, at 5.74 eV.", "Up to 12 eV, the mean ε₂, smoothed by 0.1 eV, has a peak of 1.4 at 9.8 eV.", "A weaker band lies below the main absorption, and the onset at 1 per μm may be either's."]}, "run_times": {"this_property": ["HSE06 single point with band energies (24 atoms, 18 k-points, bands at 7 k-points, spin-polarised): 58 s on 16 vCPUs (AMD EPYC).", "r²SCAN+U single point with independent-particle optics (24 atoms, 120 k-points, 60-point k-mesh for the optics, 225 bands, k·p interpolation between the k-points, spin-polarised): 2.2 min on 16 vCPUs (AMD EPYC).", "r²SCAN+U single point with independent-particle optics (24 atoms, 120 k-points, 1 k-point for the optics, 83 empty bands, spin-polarised): 82 s on 16 vCPUs (AMD EPYC).", "Together these used 73 vCPU-minutes."]}}